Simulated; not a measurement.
{"formula": "Bi12SiO20", "space_group": "I23", "property": "point defect", "of": {"defect": "Eu on Bi's site"}, "method": {"name": "HSE06 supercell at one k-point, with the atoms held where r²SCAN left them after a search in PBEsol, and corrected for its size", "program": "VASP 6.6.1, with our DFT code for the band gap and the permittivities, and pydefect 0.10.1 for the correction", "known_error": "Levels of a 4f shell weren't checked against measurement, but in r²SCAN Eu's lay 1.1 and 2.9 eV nearer the valence band, in two crystals, than an empirical model of spectra puts them."}, "notes": ["Each charge's spin was set by Hund's rule. An electron that might trap itself beside it wasn't sought.", "The remaining notes are on the crystal's structure and ground state.", "With spin–orbit coupling a gap in r²SCAN is usually too narrow, so it needn't be nearer the real one than the gap without."], "caution": "Some of these results are doubtful; see the notes after them.", "values": {"stable_charges": null, "transition_levels": null}, "structure": {"cell": {"a": 10.147}, "sites": [["Bi", "24f", 0.0162, 0.1759, 0.3178], ["Si", "2a", 0, 0, 0], ["O", "8c", 0.1972, 0.1972, 0.1972], ["O", "8c", 0.4061, 0.4061, 0.4061], ["O", "24f", 0.0136, 0.3667, 0.7503]], "relaxed_in": "r²SCAN", "starting_structure": "a measured one from the Crystallography Open Database"}, "ground_state": {"method": "r²SCAN", "program": "our DFT code", "energy_above_hull_meV_per_atom": 0, "magnetic_order": "none"}, "notes_on_the_results": {"notes": ["Charges from +2 to −2 were calculated, in a supercell of 66 atoms whose images lie 10.1 Å apart. There, at one mean-value k-point, away from Γ, VASP relaxed 15 defect structures with PBEsol, and then, with r²SCAN, the best at each charge that the defect held. A relaxation stops, often at its first step in the second functional, once it is predicted to gain under 4 meV more in the first or 8 meV in the second, and that gain is counted. One that runs out of steps may have up to 50 meV left. The size correction (after Kumagai and Oba) uses a static permittivity of 42.", "VASP then ran HSE06 on three of the defect's structures and on the perfect cell, with the atoms held. Those are the states that were stable in r²SCAN or might become so, and the hybrid hasn't tested any other charge. The valence-band top is the perfect cell's highest level, moved by r²SCAN's step from its k-point to the true top, and the gap of 3.6 eV is HSE06's by our DFT code. These values leave out spin–orbit coupling, which narrows the ground state's gap by 0.35 eV.", "Its levels in HSE06 aren't settled, since not every run finished soundly.", "Counting from the valence-band top, the study from r²SCAN's energies, in the same gap, has (0/−1) at 2.37 eV.", "These further numbers aren't settled. By HSE06's own states, at −1 and −2, the charge is −1 throughout the gap.", "The remaining notes are on the crystal's structure and ground state.", "The ground state's band edges weren't searched for again with spin–orbit coupling, so its gap with that may be too wide.", "Without spin–orbit coupling, a wide gap in r²SCAN of an oxide of Bi is typically within about 10% of the measured edge of absorption."]}, "run_times": {"this_property": ["Our DFT code, r²SCAN single point (33 atoms, 5×5×5 k-mesh): 23 s on 16 vCPUs (AMD EPYC).", "Our DFT code, HSE06 single point with band energies (33 atoms, 3×3×3 k-mesh, bands at 2 k-points): 2.2 min on 16 vCPUs (AMD EPYC).", "Our DFT code, r²SCAN single point with band energies (33 atoms, 32 k-points, bands at 4 k-points): 27 s on 4 vCPUs (AMD EPYC).", "Our DFT code, r²SCAN DFPT Γ-point phonons, permittivity and Born charges with their ground state (33 atoms, 3×3×3 k-mesh, further k-points of its own for the field's response): 2.7 min on 16 vCPUs (AMD EPYC).", "pydefect, finite-size charge corrections, 20 runs: 2 to 3 s each on 4 vCPUs, summing to 46 s.", "Its runs, timed or not, include those on the perfect crystal, and the semilocal search for the defect's structures."]}}